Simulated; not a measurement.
{"formula": "Sr2Ge3O8", "space_group": "C2/m", "property": "point defect", "of": {"defect": "O vacancy", "site": ["O", "8j", 0.0904, 0.218, 0.8828]}, "method": {"name": "r²SCAN supercell at one k-point, searched from several starting structures in PBEsol, corrected for its size, and set against HSE06's band edges", "program": "VASP 6.6.1, with our DFT code for the band edges and the permittivity, and pydefect 0.10.1 for the correction", "known_error": "Seven anion vacancies' levels were 0.6 eV from measured ones on average; formation energies were 0.5 eV off for Schottky and Frenkel pairs, nearly all in halides, and a like calculation of neutral oxygen vacancies was 0.8 eV off."}, "notes": ["Charges from +2 to 0 were calculated, in a supercell of 78 atoms whose images lie 9.9 Å apart. There, at one mean-value k-point, away from Γ, VASP relaxed nine defect structures with PBEsol, and then, with r²SCAN, the best at each charge that the defect held. A relaxation stops, often at its first step in the second functional, once it is predicted to gain under 4 meV more in the first or 8 meV in the second, and that gain is counted. One that runs out of steps may have up to 50 meV left. The size correction (after Kumagai and Oba) uses a static permittivity of 8.1 to 15.4 by axis. Of three sites it is on the one that is lowest at a charge of +2, by 0.27 and 0.50 eV in PBEsol. Its other charges were started only there, and on another site its levels may differ.", "The remaining notes are on the crystal's structure and ground state.", "The gap in r²SCAN is typically 20 to 30% too narrow, by our tests."], "caution": "Some of these results are doubtful; see the notes after them.", "structure": {"cell": {"a": 11.768, "b": 5.973, "c": 4.969, "beta": 109.83}, "sites": [["Sr", "4i", 0.2778, 0, 0.8312], ["Ge", "2a", 0, 0, 0], ["Ge", "4h", 0, 0.2639, 0.5], ["O", "4i", 0.0936, 0, 0.3969], ["O", "4i", 0.3983, 0, 0.5256], ["O", "8j", 0.0904, 0.218, 0.8828]], "relaxed_in": "r²SCAN", "starting_structure": "a calculated one from the Alexandria database"}, "values": {"host_band_gap_eV": 4.67, "stable_charges": [2, 0], "further_charges_may_be_stable": true, "transition_levels": [{"charges": "+2/0", "above_valence_band_eV": 2.76, "below_conduction_band_eV": 1.91}], "formation_energy_with_fermi_level_at_valence_band_top_eV": {"+2": -4.08, "+1": -0.98, "0": 1.44}, "formation_energy_with_fermi_level_in_mid_gap_eV": 0.58, "growth_for_these_energies": {"favours_the_defect": "most", "chemical_potentials_from_elements_at_0_K_eV": {"O": -2.74}, "in_equilibrium_with": ["the phases into which the crystal would decompose, in its place", "elemental Ge", "solid SrGeO₃ from the Materials Project", "solid SrGe₄O₉ from the Materials Project"]}, "opposite_growth": {"chemical_potentials_from_elements_at_0_K_eV": {"O": -1.1}, "in_equilibrium_with": ["the phases into which the crystal would decompose, in its place", "O₂ gas at 1000 K and 1 bar"], "adds_to_formation_energy_eV": 1.64}, "capture_of_a_carrier": {"charge_before": 0, "captures": "hole", "zero_phonon_line_eV": 2.42, "relaxation_energy_eV": 1.35, "mean_phonon_energy_meV": 45, "huang_rhys_factor": 29.9, "classical_barrier_to_nonradiative_capture_eV": 0.21, "emission_peak_if_radiative_eV": 1.07, "emission_width_at_300_K_eV": 0.69}}, "ground_state": {"method": "r²SCAN", "program": "our DFT code", "energy_above_hull_meV_per_atom": 51, "magnetic_order": "none"}, "notes_on_the_results": {"notes": ["Aligned by the mean electrostatic potential, HSE06's valence-band top lies 0.86 eV below r²SCAN's, and its conduction-band bottom 0.32 eV above r²SCAN's, whose gap is 3.49 eV with the supercell's settings. Unless it is said below, a deep level stays put while those edges move, so its depth changes by that edge's shift.", "The level (+2/0) takes more than one electron at once (negative U), and there the charge +1 lies 0.34 eV higher.", "At a charge of +2, its 2 nearest Ge (at first 1.86 to 1.89 Å away) move about 0.25 Å outwards. At a charge of 0, its 2 nearest Ge (at first 1.86 to 1.89 Å away) move by up to 0.2 Å outwards and 0.1 Å inwards.", "These energies put the crystal 51 meV per atom above its competing phases of other formulas, so it is taken as level with them, which narrows the chemical potentials' range or fixes them.", "At a charge of 0 the defect can capture a hole from the valence-band top, which frees 2.42 eV. The atoms then move, by 4.1 amu^½ Å in mass-weighted distance, and give 1.35 eV to phonons, so the emission peaks at 1.07 eV. Of that relaxation, 0.37 eV is the correction for the cell's size, mostly for the ions' polarisation beyond it. The motion and its forces are only those within the cell. By the forces that set off that motion, the phonons' mean energy is 45 meV, and so the Huang–Rhys factor is 30. That makes the band 0.58 eV wide at half its height in the cold, and 0.69 eV at 300 K. The two states' parabolas cross 0.21 eV up, which is the classical barrier to capture without light. Any error in HSE06's gap passes into these energies. This capture is at the level (+1/0), 2.42 eV above the valence-band top and 2.25 eV below the conduction-band bottom. That isn't among the levels above, since the state at a charge of +1 misses being stable by 0.34 eV where it comes nearest. In that state, with one unpaired electron and 67% of the atoms' spin on one Ge and two O, its 2 nearest Ge (at first 1.86 to 1.89 Å away) move about 0.1 Å outwards. Stiff modes rule the phonons' mean energy, so the Huang–Rhys factor is a lower bound. The hole is taken from its band's edge, though by this method it first traps itself in this crystal, by 0.87 eV, which would lower the zero-phonon line by as much. In our tests in GaN, this method's emission peaks were 0.15 to 0.9 eV too low.", "No run was made at a negative charge, since the search stops where PBEsol shows no level of the defect's own for more electrons, so such a state isn't ruled out.", "O₂ is taken as no richer than at 1000 K and 1 bar, and all else is at 0 K. With the Fermi level less than 2.04 eV above the valence-band top its energy is below zero, so it would form until it had pushed the Fermi level back. No growth is in equilibrium with so unstable a crystal. Its own atoms' chemical potentials are on average 0.05 eV higher than those that are used, and one element's may be many times that, which would shift the formation energies, but not the levels.", "HSE06 often makes so wide a gap too narrow, by a few tenths of an eV or, in the widest, by over 2 eV, so levels may lie further from one edge or both than is given, and one just inside the true gap may be missed. The edges' error also passes into the formation energies of charged states, and of those with a shallow or localised carrier."]}, "run_times": {"this_property": ["Our DFT code, r²SCAN single point (13 atoms, 60 k-points): 10 s on 4 vCPUs (Intel Xeon).", "Our DFT code, HSE06 single point with band energies (13 atoms, 32 k-points, bands at 2 k-points): 39 s on 16 vCPUs (Intel Xeon).", "Our DFT code, r²SCAN single point with band energies (13 atoms, 135 k-points, bands at 4 k-points): 15 s on 4 vCPUs (Intel Xeon).", "Our DFT code, r²SCAN DFPT Γ-point phonons, permittivity and Born charges with their ground state (13 atoms, 60 k-points, further k-points of its own for the field's response): 25 s on 16 vCPUs (AMD EPYC).", "pydefect, finite-size charge corrections, 10 runs: 2 to 3 s each on 4 vCPUs, summing to 24 s.", "Its runs, timed or not, include those on the perfect crystal, and any on an element, but not those behind its hull of competing phases."]}}